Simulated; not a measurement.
{"formula": "Zr2Mn3Ir", "space_group": "R-3m", "property": "magnetocrystalline anisotropy and orbital moments", "method": {"name": "r²SCAN with spin–orbit coupling, in the projected form, by second variation, summed by tetrahedra, without the spins' canting", "program": "dft", "known_error": "On 20 ferromagnetic metals in our tests, given their measured structures and orders, it had the measured easy direction for 16 and the anisotropy constant within a factor of two for 10, but another order can reverse its sign. r²SCAN has no unique form for spins that can tilt. On 60 random magnets with small cells, in the DFT code but with smearing, older PAW data and coarser k-meshes, the spin–orbit part in its multicollinear form, which we trust less, differed from the projected form's by a median of 21%, and had the other sign for 6."}, "notes": ["The anisotropy field is 2K/M, the magnetic hardness is √(K/μ₀M²), and the bound on the energy product is for a coercivity as large as that field.", "With so heavy an element, second variation can be a third off a self-consistent result.", "The anisotropy is for 0 K, and includes the dipolar energy. We haven't tested the orbital moments against measurements.", "The remaining notes are on the crystal's structure and ground state.", "r²SCAN can give a metal moments that are too large, or that the real one lacks, and can choose the wrong order.", "r²SCAN's large moments on Mn made several metals' volumes over 5% too large in our tests."], "caution": "The crystal's structure or ground state is in some doubt; see the notes after the results.", "values": {"anisotropy_constant_MJ_per_m3": 3.67, "anisotropy_energy_meV_per_magnetic_atom": 0.75, "easy_axis": "[1 −1 0.26]", "hard_axis": "[−0.55 0.55 1]", "direction_is_clear_of_the_k_point_error": true, "anisotropy_field_T": 32, "magnetic_hardness_parameter": 7.43, "bound_on_the_energy_product_kJ_per_m3": 17, "spin_magnetisation_T": 0.29, "orbital_moments_μB": {"spins along [1 −1 0.26]": {"Zr": -0.016, "Mn": 0.024, "Ir": 0.008}, "spins along [110]": {"Zr": -0.014, "Mn": 0.022, "Ir": 0.005}}}, "structure": {"cell": {"a": 5.131, "c": 12.894}, "sites": [["Zr", "6c", 0, 0, 0.3746], ["Mn", "9d", 0.5, 0, 0.5], ["Ir", "3a", 0, 0, 0]], "relaxed_in": "r²SCAN", "starting_structure": "a calculated one from the Alexandria database"}, "ground_state": {"method": "r²SCAN", "program": "dft", "energy_above_hull_meV_per_atom": 0, "magnetic_order": "ferrimagnetic", "kind_of_order_is_decided_in_this_method": false}, "notes_on_the_results": {"notes": ["In the calculated order, spins are opposed in 2/3 of the Mn–Mn pairs at 2.57 Å. The real crystal's pattern can be another.", "Spin–orbit coupling is added to the collinear state by second variation. In r²SCAN the spin moments within atomic spheres are Zr −0.28; Mn 3.22 and −3.17; Ir 0.08 μB.", "The easiest direction is [1 −1 0.26]. Spins along [110] cost 0.75 meV per magnetic atom more, and along [−0.55 0.55 1], the hardest, 1.10. The barrier between the first two is K = 3.67 MJ/m³, to within about 0.13 from the k-points and how they are summed. The order has less symmetry than the crystal, and these directions are for one of its domains.", "In meV per magnetic atom, the energy along [110] less that along [1 −1 0.26] is made of +0.83 from spin–orbit coupling in second variation with smearing, +0.02 from removing the smearing and −0.10 from the dipolar fields between the atoms (without a sample's shape). Half the change in each element's spin–orbit energy is Zr −0.01, Mn −0.05, Ir +0.83. That splits what two elements cause together equally between them, and would add up to the first part if second order were exact.", "Orbital moments are means over a site's atoms, projected on orthogonalised (Löwdin) atomic orbitals, in second variation, and positive where parallel to the atom's spin.", "The dipolar part is summed over the spin density of the run without spin–orbit coupling. It leaves out each atom's field on itself, taking an atom to be all the points that lie nearest to it.", "In its projected form, r²SCAN sees the spin density only along the direction that is being tested, so a tilt of the spins away from that direction has no exchange field. Symmetry lets the spins cant when they lie along some of these directions. The projected form leaves out the energy of that canting, which can exceed the whole anisotropy, and reverse its sign.", "The finest k-mesh has 3,136 points. The directions' energies are summed on it by tetrahedra, which have no smearing but converge more slowly with the k-mesh. The density, the spin and orbital moments and the elements' shares have a Gaussian smearing of 0.1 eV. The PAW data and the cutoff, of 627 eV, are the defaults of the DFT code.", "The remaining notes are on the crystal's structure and ground state.", "The magnetic order is undecided, since the lowest states are too close to rank with confidence.", "In its magnetic order, a distortion strains the crystal by up to 1.7%, which is averaged out in the structure that is given."]}, "run_times": {"this_property": ["r²SCAN single point (6 atoms, 392 k-points, spin-polarised): 35 s on 4 vCPUs (Intel Xeon).", "NumPy and SciPy, dipolar sum over the spin density: 4 s on 4 vCPUs (Intel Xeon).", "r²SCAN single point with force-theorem magnetic anisotropy, continued from the converged state (6 atoms, 392 k-points, 3,136-point k-mesh for the non-self-consistent bands, spin-polarised): 6.0 min on 4 vCPUs (Intel Xeon).", "Together these used 27 vCPU-minutes."]}}